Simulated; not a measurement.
{"series": "On surfaces of AlF₃, a metal atom takes 2 I in exchange for the surface's halide", "what_changes": "the face or the site", "about": "These values are gathered from the members' own records, and the series may have further members that aren't given here. A pair of members is compared in the methods that have both. The methods disagree on it if two put it in opposite orders, each by more than any stated margin, and it's otherwise too close to tell if one is within that margin. Signs are counted likewise. A percentage is null where the mean size is within the margin. Agreement between methods doesn't show that they're right.", "quantities": [{"quantity": "the energy to take up the last ligand from its acid, in eV", "methods_and_checks": ["A model of a step in thermal atomic layer etching. Materials and reagents are varied systematically, so this pair needn't be a known or workable etch. Each value is the energy of its equation's right side less the left, so a large positive one is a very unfavourable step. What isn't in square brackets is a gas. Each gas is the one written molecule, though some would condense or form dimers, as those of Al and Ga do strongly. Plane-wave PAW DFT, with no zero-point terms. Learned potentials proposed the structures, r²SCAN+rVV10 converged them, and any other method is a single point on those. RPBE has no dispersion term, so can put a state that dispersion binds, as it does a large adsorbed molecule, far too high. This sort missed our check against the temperatures at which chlorosilanes and TiCl₄ begin to etch fluoride powders, which tests only an order. Over 17 cases, the energy of an atom's whole removal from one flat face in r²SCAN+rVV10 put 28 of 38 like pairs (74%) in the measured order, where the mark was 75% and chance gives 50%. Those cases rest on seven slabs, and no other ligand or sort of surface was tested. With two or more ligands on the atom, one search alone can miss a far lower form. "], "members": [{"member": "amorphous AlF₃", "note": "[Al with 1 I] + HI → [Al with 2 I] + HF. Its own record lists a doubt.", "r²SCAN+rVV10": 0.7, "HSE06-D3(BJ)": 0.39, "rev-vdW-DF2": 0.63, "RPBE": 0.73, "ωB97M-V": 0.62}, {"member": "α-AlF₃(01-12) at its fivefold site", "note": "No reliable value was found."}, {"member": "α-AlF₃(01-12) at its sixfold site", "note": "[Al with 1 I] + HI → [Al with 2 I] + HF. By a learned potential, the surface with 2 I on its Al atom and 2 F fewer is metastable by about 0.9 eV.", "r²SCAN+rVV10": 1.1, "HSE06-D3(BJ)": 0.86, "rev-vdW-DF2": 1.08, "RPBE": 1.47, "ωB97M-V": 1.04}, {"member": "α-AlF₃(01-12) with one added AlF₃ unit", "note": "[Al with 1 I] + HI → [Al with 2 I] + HF. With 2 I, the Al atom has moved 3.3 Å from its site. By a learned potential, the surface with 2 I on its Al atom and 2 F fewer is metastable by about 0.4 eV.", "r²SCAN+rVV10": 0.63, "HSE06-D3(BJ)": 0.4, "rev-vdW-DF2": 0.56, "RPBE": 0.75, "ωB97M-V": 0.56}, {"member": "α-AlF₃(11-20)", "note": "[Al with 1 I] + HI → [Al with 2 I] + HF. With 2 I, a ligand is mainly bonded to a neighbouring Al atom. By a learned potential, the surface with 2 I on its Al atom and 2 F fewer is metastable by about 0.8 eV.", "r²SCAN+rVV10": 0.93, "HSE06-D3(BJ)": 0.74, "rev-vdW-DF2": 0.95, "RPBE": 1.25, "ωB97M-V": 0.9}], "agreement": {"margin": 0.03, "all methods but RPBE": {"on_each_member's_sign": {"agree": 4, "disagree": 0}, "on_each_pair's_order": {"agree": 5, "disagree": 0, "too_close_to_tell": 1}}, "all methods": {"on_each_member's_sign": {"agree": 4, "disagree": 0}, "on_each_pair's_order": {"agree": 5, "disagree": 0, "too_close_to_tell": 1}}, "HSE06-D3(BJ) against r²SCAN+rVV10": {"on_each_member's_sign": {"agree": 4, "disagree": 0}, "on_each_pair's_order": {"agree": 5, "disagree": 0, "too_close_to_tell": 1}, "mean_difference": -0.243, "mean_absolute_difference_as_percent_of_the_mean_size": 28.9, "mean_absolute_difference_in_changes_between_members_as_percent_of_their_mean_size": 22.6}, "rev-vdW-DF2 against r²SCAN+rVV10": {"on_each_member's_sign": {"agree": 4, "disagree": 0}, "on_each_pair's_order": {"agree": 6, "disagree": 0}, "mean_difference": -0.035, "mean_absolute_difference_as_percent_of_the_mean_size": 5.4, "mean_absolute_difference_in_changes_between_members_as_percent_of_their_mean_size": 19.5}, "ωB97M-V against r²SCAN+rVV10": {"on_each_member's_sign": {"agree": 4, "disagree": 0}, "on_each_pair's_order": {"agree": 6, "disagree": 0}, "mean_difference": -0.06, "mean_absolute_difference_as_percent_of_the_mean_size": 7.1, "mean_absolute_difference_in_changes_between_members_as_percent_of_their_mean_size": 9.8}, "RPBE against r²SCAN+rVV10": {"on_each_member's_sign": {"agree": 4, "disagree": 0}, "on_each_pair's_order": {"agree": 5, "disagree": 0, "too_close_to_tell": 1}, "mean_difference": 0.21, "mean_absolute_difference_as_percent_of_the_mean_size": 25.0, "mean_absolute_difference_in_changes_between_members_as_percent_of_their_mean_size": 74.4}}}, {"quantity": "the energy for the atom to leave with its ligands, in eV", "methods_and_checks": ["A model of a step in thermal atomic layer etching. Materials and reagents are varied systematically, so this pair needn't be a known or workable etch. Each value is the energy of its equation's right side less the left, so a large positive one is a very unfavourable step. What isn't in square brackets is a gas. Each gas is the one written molecule, though some would condense or form dimers, as those of Al and Ga do strongly. Plane-wave PAW DFT, with no zero-point terms. Learned potentials proposed the structures, r²SCAN+rVV10 converged them, and any other method is a single point on those. RPBE has no dispersion term, so can put a state that dispersion binds, as it does a large adsorbed molecule, far too high. This sort missed our check against the temperatures at which chlorosilanes and TiCl₄ begin to etch fluoride powders, which tests only an order. Over 17 cases, the energy of an atom's whole removal from one flat face in r²SCAN+rVV10 put 28 of 38 like pairs (74%) in the measured order, where the mark was 75% and chance gives 50%. Those cases rest on seven slabs, and no other ligand or sort of surface was tested. With two or more ligands on the atom, one search alone can miss a far lower form. "], "members": [{"member": "amorphous AlF₃", "note": "[Al with 2 I] → [vacancy] + AlFI₂. Its own record lists a doubt.", "r²SCAN+rVV10": 3.82, "HSE06-D3(BJ)": 3.62, "rev-vdW-DF2": 3.24, "RPBE": 1.75, "ωB97M-V": 3.76}, {"member": "α-AlF₃(01-12) at its fivefold site", "note": "No reliable value was found."}, {"member": "α-AlF₃(01-12) at its sixfold site", "note": "[Al with 2 I] → [vacancy] + AlFI₂. By a learned potential, the surface with 2 I on its Al atom and 2 F fewer is metastable by about 0.9 eV. In r²SCAN+rVV10 the vacancy can heal by 0.8 eV.", "r²SCAN+rVV10": 4.79, "HSE06-D3(BJ)": 4.53, "rev-vdW-DF2": 3.9, "RPBE": 1.75, "ωB97M-V": 4.68}, {"member": "α-AlF₃(01-12) with one added AlF₃ unit", "note": "[Al with 2 I] → [vacancy] + AlFI₂. With 2 I, the Al atom has moved 3.3 Å from its site. By a learned potential, the surface with 2 I on its Al atom and 2 F fewer is metastable by about 0.4 eV.", "r²SCAN+rVV10": 3.02, "HSE06-D3(BJ)": 2.86, "rev-vdW-DF2": 2.48, "RPBE": 1.15, "ωB97M-V": 2.95}, {"member": "α-AlF₃(11-20)", "note": "[Al with 2 I] → [vacancy] + AlFI₂. With 2 I, a ligand is mainly bonded to a neighbouring Al atom. By a learned potential, the surface with 2 I on its Al atom and 2 F fewer is metastable by about 0.8 eV. In r²SCAN+rVV10 the vacancy can heal by 0.9 eV.", "r²SCAN+rVV10": 3.63, "HSE06-D3(BJ)": 3.4, "rev-vdW-DF2": 2.88, "RPBE": 0.97, "ωB97M-V": 3.5}], "agreement": {"margin": 0.03, "all methods but RPBE": {"on_each_member's_sign": {"agree": 4, "disagree": 0}, "on_each_pair's_order": {"agree": 6, "disagree": 0}}, "all methods": {"on_each_member's_sign": {"agree": 4, "disagree": 0}, "on_each_pair's_order": {"agree": 4, "disagree": 1, "too_close_to_tell": 1}}, "HSE06-D3(BJ) against r²SCAN+rVV10": {"on_each_member's_sign": {"agree": 4, "disagree": 0}, "on_each_pair's_order": {"agree": 6, "disagree": 0}, "mean_difference": -0.212, "mean_absolute_difference_as_percent_of_the_mean_size": 5.6, "mean_absolute_difference_in_changes_between_members_as_percent_of_their_mean_size": 6.0}, "rev-vdW-DF2 against r²SCAN+rVV10": {"on_each_member's_sign": {"agree": 4, "disagree": 0}, "on_each_pair's_order": {"agree": 6, "disagree": 0}, "mean_difference": -0.69, "mean_absolute_difference_as_percent_of_the_mean_size": 18.1, "mean_absolute_difference_in_changes_between_members_as_percent_of_their_mean_size": 22.2}, "ωB97M-V against r²SCAN+rVV10": {"on_each_member's_sign": {"agree": 4, "disagree": 0}, "on_each_pair's_order": {"agree": 6, "disagree": 0}, "mean_difference": -0.0925, "mean_absolute_difference_as_percent_of_the_mean_size": 2.4, "mean_absolute_difference_in_changes_between_members_as_percent_of_their_mean_size": 4.5}, "RPBE against r²SCAN+rVV10": {"on_each_member's_sign": {"agree": 4, "disagree": 0}, "on_each_pair's_order": {"agree": 4, "disagree": 1, "too_close_to_tell": 1}, "mean_difference": -2.41, "mean_absolute_difference_as_percent_of_the_mean_size": 63.2, "mean_absolute_difference_in_changes_between_members_as_percent_of_their_mean_size": 74.5}}}, {"quantity": "the energy of the whole removal from this site, in eV", "methods_and_checks": ["A model of a step in thermal atomic layer etching. Materials and reagents are varied systematically, so this pair needn't be a known or workable etch. Each value is the energy of its equation's right side less the left, so a large positive one is a very unfavourable step. What isn't in square brackets is a gas. Each gas is the one written molecule, though some would condense or form dimers, as those of Al and Ga do strongly. Plane-wave PAW DFT, with no zero-point terms. Learned potentials proposed the structures, r²SCAN+rVV10 converged them, and any other method is a single point on those. RPBE has no dispersion term, so can put a state that dispersion binds, as it does a large adsorbed molecule, far too high. This sort missed our check against the temperatures at which chlorosilanes and TiCl₄ begin to etch fluoride powders, which tests only an order. Over 17 cases, the energy of an atom's whole removal from one flat face in r²SCAN+rVV10 put 28 of 38 like pairs (74%) in the measured order, where the mark was 75% and chance gives 50%. Those cases rest on seven slabs, and no other ligand or sort of surface was tested. With two or more ligands on the atom, one search alone can miss a far lower form. "], "members": [{"member": "amorphous AlF₃", "note": "[surface] + 2 HI → [vacancy] + AlFI₂ + 2 HF. Its own record lists a doubt.", "r²SCAN+rVV10": 5.03, "HSE06-D3(BJ)": 4.34, "rev-vdW-DF2": 4.37, "RPBE": 2.98, "ωB97M-V": 4.85}, {"member": "α-AlF₃(01-12) at its fivefold site", "note": "[surface] + 2 HI → [vacancy] + AlFI₂ + 2 HF. In r²SCAN+rVV10 the vacancy can heal by 0.7 eV. Its own record lists a doubt.", "r²SCAN+rVV10": 6.34, "HSE06-D3(BJ)": 5.64, "rev-vdW-DF2": 5.45, "RPBE": 3.79, "ωB97M-V": 6.11}, {"member": "α-AlF₃(01-12) at its sixfold site", "note": "[surface] + 2 HI → [vacancy] + AlFI₂ + 2 HF. In r²SCAN+rVV10 the vacancy can heal by 0.8 eV.", "r²SCAN+rVV10": 6.4, "HSE06-D3(BJ)": 5.71, "rev-vdW-DF2": 5.5, "RPBE": 3.87, "ωB97M-V": 6.17}, {"member": "α-AlF₃(01-12) with one added AlF₃ unit", "note": "[surface] + 2 HI → [vacancy] + AlFI₂ + 2 HF.", "r²SCAN+rVV10": 4.15, "HSE06-D3(BJ)": 3.6, "rev-vdW-DF2": 3.54, "RPBE": 2.37, "ωB97M-V": 3.97}, {"member": "α-AlF₃(11-20)", "note": "[surface] + 2 HI → [vacancy] + AlFI₂ + 2 HF. In r²SCAN+rVV10 the vacancy can heal by 0.9 eV.", "r²SCAN+rVV10": 4.92, "HSE06-D3(BJ)": 4.32, "rev-vdW-DF2": 4.21, "RPBE": 2.79, "ωB97M-V": 4.71}], "agreement": {"margin": 0.03, "all methods but RPBE": {"on_each_member's_sign": {"agree": 5, "disagree": 0}, "on_each_pair's_order": {"agree": 9, "disagree": 0, "too_close_to_tell": 1}}, "all methods": {"on_each_member's_sign": {"agree": 5, "disagree": 0}, "on_each_pair's_order": {"agree": 9, "disagree": 0, "too_close_to_tell": 1}}, "HSE06-D3(BJ) against r²SCAN+rVV10": {"on_each_member's_sign": {"agree": 5, "disagree": 0}, "on_each_pair's_order": {"agree": 9, "disagree": 0, "too_close_to_tell": 1}, "mean_difference": -0.646, "mean_absolute_difference_as_percent_of_the_mean_size": 12.0, "mean_absolute_difference_in_changes_between_members_as_percent_of_their_mean_size": 6.6}, "rev-vdW-DF2 against r²SCAN+rVV10": {"on_each_member's_sign": {"agree": 5, "disagree": 0}, "on_each_pair's_order": {"agree": 10, "disagree": 0}, "mean_difference": -0.754, "mean_absolute_difference_as_percent_of_the_mean_size": 14.0, "mean_absolute_difference_in_changes_between_members_as_percent_of_their_mean_size": 13.7}, "ωB97M-V against r²SCAN+rVV10": {"on_each_member's_sign": {"agree": 5, "disagree": 0}, "on_each_pair's_order": {"agree": 10, "disagree": 0}, "mean_difference": -0.206, "mean_absolute_difference_as_percent_of_the_mean_size": 3.8, "mean_absolute_difference_in_changes_between_members_as_percent_of_their_mean_size": 2.5}, "RPBE against r²SCAN+rVV10": {"on_each_member's_sign": {"agree": 5, "disagree": 0}, "on_each_pair's_order": {"agree": 10, "disagree": 0}, "mean_difference": -2.21, "mean_absolute_difference_as_percent_of_the_mean_size": 41.1, "mean_absolute_difference_in_changes_between_members_as_percent_of_their_mean_size": 34.1}}}, {"quantity": "the energy to take up the last ligand from another reagent, in eV", "methods_and_checks": ["A model of a step in thermal atomic layer etching. Materials and reagents are varied systematically, so this pair needn't be a known or workable etch. Each value is the energy of its equation's right side less the left, so a large positive one is a very unfavourable step. What isn't in square brackets is a gas. Each gas is the one written molecule, though some would condense or form dimers, as those of Al and Ga do strongly. Plane-wave PAW DFT, with no zero-point terms. Learned potentials proposed the structures, r²SCAN+rVV10 converged them, and any other method is a single point on those. RPBE has no dispersion term, so can put a state that dispersion binds, as it does a large adsorbed molecule, far too high. This sort missed our check against the temperatures at which chlorosilanes and TiCl₄ begin to etch fluoride powders, which tests only an order. Over 17 cases, the energy of an atom's whole removal from one flat face in r²SCAN+rVV10 put 28 of 38 like pairs (74%) in the measured order, where the mark was 75% and chance gives 50%. Those cases rest on seven slabs, and no other ligand or sort of surface was tested. With two or more ligands on the atom, one search alone can miss a far lower form. "], "members": [{"member": "amorphous AlF₃", "note": "[Al with 1 I] + SiI₄ → [Al with 2 I] + SiFI₃. Its own record lists a doubt.", "r²SCAN+rVV10": 0.13, "HSE06-D3(BJ)": 0.02, "rev-vdW-DF2": 0.13, "RPBE": 0.25, "ωB97M-V": 0.05}, {"member": "α-AlF₃(01-12) at its fivefold site", "note": "No reliable value was found."}, {"member": "α-AlF₃(01-12) at its sixfold site", "note": "[Al with 1 I] + SiI₄ → [Al with 2 I] + SiFI₃. By a learned potential, the surface with 2 I on its Al atom and 2 F fewer is metastable by about 0.9 eV.", "r²SCAN+rVV10": 0.53, "HSE06-D3(BJ)": 0.49, "rev-vdW-DF2": 0.58, "RPBE": 0.99, "ωB97M-V": 0.47}, {"member": "α-AlF₃(01-12) with one added AlF₃ unit", "note": "[Al with 1 I] + SiI₄ → [Al with 2 I] + SiFI₃. With 2 I, the Al atom has moved 3.3 Å from its site. By a learned potential, the surface with 2 I on its Al atom and 2 F fewer is metastable by about 0.4 eV.", "r²SCAN+rVV10": 0.06, "HSE06-D3(BJ)": 0.03, "rev-vdW-DF2": 0.06, "RPBE": 0.27, "ωB97M-V": -0.02}, {"member": "α-AlF₃(11-20)", "note": "[Al with 1 I] + SiI₄ → [Al with 2 I] + SiFI₃. With 2 I, a ligand is mainly bonded to a neighbouring Al atom. By a learned potential, the surface with 2 I on its Al atom and 2 F fewer is metastable by about 0.8 eV.", "r²SCAN+rVV10": 0.36, "HSE06-D3(BJ)": 0.37, "rev-vdW-DF2": 0.45, "RPBE": 0.77, "ωB97M-V": 0.33}], "agreement": {"margin": 0.03, "all methods but RPBE": {"on_each_member's_sign": {"agree": 2, "disagree": 0, "too_close_to_tell": 2}, "on_each_pair's_order": {"agree": 5, "disagree": 0, "too_close_to_tell": 1}}, "all methods": {"on_each_member's_sign": {"agree": 2, "disagree": 0, "too_close_to_tell": 2}, "on_each_pair's_order": {"agree": 5, "disagree": 0, "too_close_to_tell": 1}}, "HSE06-D3(BJ) against r²SCAN+rVV10": {"on_each_member's_sign": {"agree": 2, "disagree": 0, "too_close_to_tell": 2}, "on_each_pair's_order": {"agree": 5, "disagree": 0, "too_close_to_tell": 1}, "mean_difference": -0.0425, "mean_absolute_difference_as_percent_of_the_mean_size": 17.6, "mean_absolute_difference_in_changes_between_members_as_percent_of_their_mean_size": 22.6}, "rev-vdW-DF2 against r²SCAN+rVV10": {"on_each_member's_sign": {"agree": 4, "disagree": 0}, "on_each_pair's_order": {"agree": 6, "disagree": 0}, "mean_difference": 0.035, "mean_absolute_difference_as_percent_of_the_mean_size": 13.0, "mean_absolute_difference_in_changes_between_members_as_percent_of_their_mean_size": 19.5}, "ωB97M-V against r²SCAN+rVV10": {"on_each_member's_sign": {"agree": 3, "disagree": 0, "too_close_to_tell": 1}, "on_each_pair's_order": {"agree": 6, "disagree": 0}, "mean_difference": -0.0625, "mean_absolute_difference_as_percent_of_the_mean_size": 23.1, "mean_absolute_difference_in_changes_between_members_as_percent_of_their_mean_size": 10.4}, "RPBE against r²SCAN+rVV10": {"on_each_member's_sign": {"agree": 4, "disagree": 0}, "on_each_pair's_order": {"agree": 5, "disagree": 0, "too_close_to_tell": 1}, "mean_difference": 0.3, "mean_absolute_difference_as_percent_of_the_mean_size": 111.1, "mean_absolute_difference_in_changes_between_members_as_percent_of_their_mean_size": 74.4}}}, {"quantity": "the energy of the whole removal from this site by that reagent, in eV", "methods_and_checks": ["A model of a step in thermal atomic layer etching. Materials and reagents are varied systematically, so this pair needn't be a known or workable etch. Each value is the energy of its equation's right side less the left, so a large positive one is a very unfavourable step. What isn't in square brackets is a gas. Each gas is the one written molecule, though some would condense or form dimers, as those of Al and Ga do strongly. Plane-wave PAW DFT, with no zero-point terms. Learned potentials proposed the structures, r²SCAN+rVV10 converged them, and any other method is a single point on those. RPBE has no dispersion term, so can put a state that dispersion binds, as it does a large adsorbed molecule, far too high. This sort missed our check against the temperatures at which chlorosilanes and TiCl₄ begin to etch fluoride powders, which tests only an order. Over 17 cases, the energy of an atom's whole removal from one flat face in r²SCAN+rVV10 put 28 of 38 like pairs (74%) in the measured order, where the mark was 75% and chance gives 50%. Those cases rest on seven slabs, and no other ligand or sort of surface was tested. With two or more ligands on the atom, one search alone can miss a far lower form. "], "members": [{"member": "amorphous AlF₃", "note": "[surface] + 2 SiI₄ → [vacancy] + AlFI₂ + 2 SiFI₃. Its own record lists a doubt.", "r²SCAN+rVV10": 3.89, "HSE06-D3(BJ)": 3.59, "rev-vdW-DF2": 3.37, "RPBE": 2.02, "ωB97M-V": 3.7}, {"member": "α-AlF₃(01-12) at its fivefold site", "note": "[surface] + 2 SiI₄ → [vacancy] + AlFI₂ + 2 SiFI₃. In r²SCAN+rVV10 the vacancy can heal by 0.7 eV. Its own record lists a doubt.", "r²SCAN+rVV10": 5.19, "HSE06-D3(BJ)": 4.89, "rev-vdW-DF2": 4.44, "RPBE": 2.82, "ωB97M-V": 4.96}, {"member": "α-AlF₃(01-12) at its sixfold site", "note": "[surface] + 2 SiI₄ → [vacancy] + AlFI₂ + 2 SiFI₃. In r²SCAN+rVV10 the vacancy can heal by 0.8 eV.", "r²SCAN+rVV10": 5.26, "HSE06-D3(BJ)": 4.96, "rev-vdW-DF2": 4.5, "RPBE": 2.91, "ωB97M-V": 5.02}, {"member": "α-AlF₃(01-12) with one added AlF₃ unit", "note": "[surface] + 2 SiI₄ → [vacancy] + AlFI₂ + 2 SiFI₃.", "r²SCAN+rVV10": 3.01, "HSE06-D3(BJ)": 2.85, "rev-vdW-DF2": 2.54, "RPBE": 1.4, "ωB97M-V": 2.82}, {"member": "α-AlF₃(11-20)", "note": "[surface] + 2 SiI₄ → [vacancy] + AlFI₂ + 2 SiFI₃. In r²SCAN+rVV10 the vacancy can heal by 0.9 eV.", "r²SCAN+rVV10": 3.78, "HSE06-D3(BJ)": 3.57, "rev-vdW-DF2": 3.21, "RPBE": 1.82, "ωB97M-V": 3.56}], "agreement": {"margin": 0.03, "all methods but RPBE": {"on_each_member's_sign": {"agree": 5, "disagree": 0}, "on_each_pair's_order": {"agree": 9, "disagree": 0, "too_close_to_tell": 1}}, "all methods": {"on_each_member's_sign": {"agree": 5, "disagree": 0}, "on_each_pair's_order": {"agree": 9, "disagree": 0, "too_close_to_tell": 1}}, "HSE06-D3(BJ) against r²SCAN+rVV10": {"on_each_member's_sign": {"agree": 5, "disagree": 0}, "on_each_pair's_order": {"agree": 9, "disagree": 0, "too_close_to_tell": 1}, "mean_difference": -0.254, "mean_absolute_difference_as_percent_of_the_mean_size": 6.0, "mean_absolute_difference_in_changes_between_members_as_percent_of_their_mean_size": 6.3}, "rev-vdW-DF2 against r²SCAN+rVV10": {"on_each_member's_sign": {"agree": 5, "disagree": 0}, "on_each_pair's_order": {"agree": 10, "disagree": 0}, "mean_difference": -0.614, "mean_absolute_difference_as_percent_of_the_mean_size": 14.5, "mean_absolute_difference_in_changes_between_members_as_percent_of_their_mean_size": 13.7}, "ωB97M-V against r²SCAN+rVV10": {"on_each_member's_sign": {"agree": 5, "disagree": 0}, "on_each_pair's_order": {"agree": 10, "disagree": 0}, "mean_difference": -0.214, "mean_absolute_difference_as_percent_of_the_mean_size": 5.1, "mean_absolute_difference_in_changes_between_members_as_percent_of_their_mean_size": 2.4}, "RPBE against r²SCAN+rVV10": {"on_each_member's_sign": {"agree": 5, "disagree": 0}, "on_each_pair's_order": {"agree": 10, "disagree": 0}, "mean_difference": -2.03, "mean_absolute_difference_as_percent_of_the_mean_size": 48.1, "mean_absolute_difference_in_changes_between_members_as_percent_of_their_mean_size": 33.8}}}]}